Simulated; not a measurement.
{"formula": "Sb2Te3", "space_group": "C2/m", "property": "point defect", "of": {"defect": "Mg on Sb's site", "site": ["Sb", "4i", 0.2352, 0, 0.6837]}, "method": {"name": "r²SCAN+rVV10 supercell at one k-point, searched from several starting structures in PBEsol, corrected for its size, and set against HSE06's band edges", "program": "VASP 6.6.1, with our DFT code for the band edges and the permittivity, and pydefect 0.10.1 for the correction", "known_error": "Twenty-four acceptors' levels were 0.26 eV from measured ones on average, and mostly too deep; formation energies were 0.5 eV off for Schottky and Frenkel pairs, nearly all in halides, and a like calculation of neutral oxygen vacancies was 0.8 eV off."}, "notes": ["Charges from +1 to −1 were calculated, in a supercell of 50 atoms whose images lie 10.2 Å apart. There, at one mean-value k-point, away from Γ, VASP relaxed eight defect structures with PBEsol, and then, with r²SCAN+rVV10, the best at each charge that the defect held. A relaxation stops, often at its first step in the second functional, once it is predicted to gain under 4 meV more in the first or 8 meV in the second, and that gain is counted. One that runs out of steps may have up to 50 meV left. The size correction (after Kumagai and Oba) uses a static permittivity of 17 to 183 by axis, from our DFT code's perturbation theory with r²SCAN. That functional gives this crystal a direct gap of only 0.43 eV, so the permittivity is a rough one, from a coarse k-mesh that avoids the points of high symmetry. Of two sites it is on the one that is lowest at a charge of −1, by 0.09 eV in PBEsol. Its other charges were started only there, and on another site its levels may differ.", "This Mg has no valence electron left to give once the defect's charge is −1, so at +1 the further holes are on the host's atoms, some of which may have formed a new bond. Only the nearest neighbours are listed, so longer bonds may be left out.", "The remaining notes are on the crystal's structure and ground state.", "Without spin–orbit coupling, a narrow gap in r²SCAN+rVV10 of a compound of Sb, Te, Hg or Tl can be too wide as well as too narrow.", "With spin–orbit coupling a gap in r²SCAN+rVV10 is usually too narrow, so it needn't be nearer the real one than the gap without."], "structure": {"cell": {"a": 15.457, "b": 4.247, "c": 10.175, "beta": 95.4}, "sites": [["Sb", "4i", 0.0185, 0, 0.2855], ["Sb", "4i", 0.2352, 0, 0.6837], ["Te", "4i", 0.1698, 0, 0.1454], ["Te", "4i", 0.3638, 0, 0.5035], ["Te", "4i", 0.427, 0, 0.1381]], "relaxed_in": "r²SCAN+rVV10", "starting_structure": "a calculated one from the Materials Project"}, "values": {"host_band_gap_eV": 0.52, "stable_charges": [1, -1], "transition_levels": [{"charges": "+1/-1", "above_valence_band_eV": 0.16, "below_conduction_band_eV": 0.35}], "formation_energy_with_fermi_level_at_valence_band_top_eV": {"+1": 0.33, "-1": 0.65}, "formation_energy_with_fermi_level_in_mid_gap_eV": 0.39, "growth_for_these_energies": {"favours_the_defect": "most", "chemical_potentials_from_elements_at_0_K_eV": {"Mg": -2.3, "Sb": -0.24}, "in_equilibrium_with": ["elemental Te", "solid MgSb₄Te₇ from Alexandria"]}}, "ground_state": {"method": "r²SCAN+rVV10", "program": "our DFT code", "energy_above_hull_meV_per_atom": 35, "magnetic_order": "none"}, "notes_on_the_results": {"notes": ["Aligned by the mean electrostatic potential, HSE06's valence-band top lies 0.12 eV below r²SCAN+rVV10's, and its conduction-band bottom 0.09 eV above r²SCAN+rVV10's, whose gap is 0.30 eV with the supercell's settings. These values leave out spin–orbit coupling, which narrows the ground state's gap by 0.11 eV. Unless it is said below, a deep level stays put while those edges move, so its depth changes by that edge's shift.", "The level (+1/−1) takes more than one electron at once (negative U), and there the charge 0 lies 0.16 eV higher by a hydrogen-like estimate.", "At a charge of −1, it has 5 Te at 2.80 to 2.96 Å, where Sb had 5 Te at 2.83 to 3.15 Å, and lies 0.3 Å off the site. At a charge of +1, it has 5 Te at 2.87 to 2.95 Å, where Sb had 5 Te at 2.83 to 3.15 Å, and lies 0.5 Å off the site, and one Te atom has moved 0.7 Å towards the defect's site.", "These energies put the crystal 5 meV per atom above its competing phases of other formulas, which is within the functional's error, so it is taken as level with them, which narrows the chemical potentials' range or fixes them.", "The remaining notes are on the crystal's structure and ground state.", "The crystal lies 35 meV per atom above another structure of this formula, a measured one (COD 9007590) in space group R-3m, whose strongest bonds, judged by their lengths, form layers."]}, "run_times": {"this_property": ["Our DFT code, r²SCAN single point, 2 runs (10 atoms): 9 s (36 k-points) and 16 s (120 k-points) on 4 vCPUs (AMD EPYC).", "Our DFT code, r²SCAN single point with band energies, 4 runs (10 atoms, 81 k-points): from 7 s (bands at 68 k-points) to 13 s (bands at 132 k-points) on 16 vCPUs (AMD EPYC), summing to 39 s.", "Our DFT code, r²SCAN single point with band energies, 3 runs (10 atoms): from 7 s (60 k-points, bands at 4 k-points) to 18 s (81 k-points, bands at 30 k-points) on 4 vCPUs (AMD EPYC), summing to 38 s.", "Our DFT code, HSE06 single point with band energies (10 atoms, 60 k-points, bands at 11 k-points): 5.7 min on 16 vCPUs (AMD EPYC).", "Our DFT code, r²SCAN DFPT permittivity and Born charges with their ground state (10 atoms, 30 k-points): 2.9 min on 16 vCPUs (AMD EPYC).", "Our DFT code, r²SCAN DFPT Γ-point phonons with their ground state (10 atoms, 30 k-points): 6.9 min on 16 vCPUs (AMD EPYC).", "pydefect, finite-size charge corrections, 7 runs: 2 to 3 s each on 4 vCPUs, summing to 15 s.", "Its runs, timed or not, include those on the perfect crystal, and any on an element, but not those behind its hull of competing phases."]}}